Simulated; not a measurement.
{"formula": "RbCaGeBr5", "space_group": "C2/c", "property": "relaxed structure and formation energy", "method": {"name": "r²SCAN+rVV10", "program": "dft"}, "notes": ["A learned potential took the relaxation's first steps, and DFT finished it. No distortion of lower symmetry was looked for, except any that an order of spins or orbitals brings, so the crystal may be unstable against one.", "The hull is built from a list of measured and predicted phases of these elements, in the same method. Most of those were relaxed by a learned potential and then loosely by DFT, which in a few left the potential's cell as it was.", "A label such as Br1 counts that element's sites, in the structure's order.", "The formation energy is relative to bcc Rb, fcc Ca, diamond Ge and solid Br₂.", "Our list of phases has no other structure of this formula, so none was compared.", "The gap of a halide in r²SCAN+rVV10 is typically 25 to 35% too narrow, by our tests."], "structure": {"cell": {"a": 10.281, "b": 11.46, "c": 10.539, "beta": 114.44}, "sites": [["Rb", "4e", 0, 0.0873, 0.25], ["Ca", "4c", 0.25, 0.25, 0], ["Ge", "4e", 0, 0.4922, 0.25], ["Br", "4e", 0, 0.7891, 0.25], ["Br", "8f", 0.0264, 0.3401, 0.0839], ["Br", "8f", 0.2098, 0.0179, 0.0817]], "relaxed_in": "r²SCAN+rVV10", "before_relaxation": {"source": "a calculated one from the Alexandria database", "space_group": "C2/c", "cell": {"a": 10.469, "b": 11.754, "c": 10.994, "beta": 114.99}, "sites": [["Rb", "4e", 0, 0.0786, 0.25], ["Ca", "4c", 0.25, 0.25, 0], ["Ge", "4e", 0, 0.4855, 0.25], ["Br", "4e", 0, 0.7768, 0.25], ["Br", "8f", 0.0354, 0.335, 0.0941], ["Br", "8f", 0.2128, 0.022, 0.078]]}}, "values": {"formation_energy_eV_per_atom": -1.542, "energy_above_hull_meV_per_atom": 64, "cohesive_energy_eV_per_atom": 3.36, "band_gap_eV": 3.44, "gap_is_direct": false, "least_direct_gap_eV": 3.51, "density_g_per_cm3": 3.51, "volume_Å3_per_atom": 35.32, "magnetic_order": "none", "dimensions_of_bonding": 3, "is_polar": false, "nearest_neighbours_Å": {"Ge–Br": 2.56, "Ca–Br": 2.85, "Rb–Br": 3.4}, "neighbours": {"Rb": "7 Br at 3.40 to 3.48 Å", "Ca": "6 Br (2 at 2.85, 2 at 2.88 and 2 at 2.97 Å) [CaBr₆ octahedron, angles 79 to 101°]", "Ge": "4 Br (2 at 2.56 and 2 at 2.78 Å) [GeBr₄, with angles of 91, 94, 97 and 168°]", "Br1": "2 Ca at 2.85 Å (162° apart) and 1 Rb at 3.42 Å", "Br2": "1 Ge at 2.56 Å, 1 Ca at 2.97 Å and 1 Rb at 3.45 Å", "Br3": "1 Ge at 2.78 Å, 1 Ca at 2.88 Å and 2 Rb at 3.40 and 3.48 Å"}, "lowest_mixture_of_other_formulas": [{"formula": "RbGeBr3", "space_group": "P2_12_12_1", "share_of_atoms": 0.625, "formation_energy_eV_per_atom": -1.19, "structure_is_by_analogy": true}, {"formula": "CaBr2", "space_group": "R-3m", "share_of_atoms": 0.375, "formation_energy_eV_per_atom": -2.298, "structure_is_from": "Alexandria"}], "energy_above_that_mixture_meV_per_atom": 64}, "notes_on_the_results": {"notes": ["Through its 6 Br, Ca shares corners with 2 Ca (Ca–Br–Ca 162°) and 4 Ge. Through its 4 Br, Ge shares corners with 4 Ca. That count leaves out Rb.", "The RbGeBr₃ in the mixture lies 4 meV per atom below a measured form, which is in space group Pna2_1 (COD 1541040).", "The CaBr₂ in the mixture lies 7 meV per atom below a measured form, which is in space group Pnnm (COD 4031227).", "No moments survive from a start with parallel spins.", "The band gap is indirect, from a point near k = (0.33, 0.06, −0.58) to the zone-boundary point k = (0.5, 0.5, −0.5). At their nearest, the two edges' k-points lie 0.28 Å⁻¹ apart. The least direct gap lies at a point near k = (0.32, 0.4, −0.52). Here k is in the reciprocal axes of the conventional cell."], "on_the_method": {"known_error": "On compounds with a large volume per atom in our tests, it missed measured formation enthalpies by 0.06 eV per atom and volumes by 1.7% on average. Its competing phases and elements may have used any of our builds. Put on one zero, their energies agreed within 0.13 meV per atom in nine of ten, but about one magnetic run in fifty ended in another state."}}, "run_times": {"relaxation_and_ground_state": ["The learned potential PET-MAD, first guess at the structure, which DFT may not use (16 atoms): 10 s on 4 vCPUs (Intel Xeon).", "r²SCAN+rVV10 single point (16 atoms, 18 k-points, spin-polarised): 8 s on 16 vCPUs (Intel Xeon).", "r²SCAN+rVV10 relaxation, 2 runs (16 atoms): 7 s (96 k-points, 2 steps) and 14 s (18 k-points, 9 steps) on 16 vCPUs.", "r²SCAN+rVV10 single point with band energies, 2 runs (16 atoms, 18 k-points): 15 s (bands at 50 k-points) and 27 s (bands at 58 k-points) on 16 vCPUs (Intel Xeon).", "Together these used 20 vCPU-minutes."]}}